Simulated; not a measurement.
{"formula": "Fe4CoRh3", "space_group": "P4/mmm", "property": "magnetocrystalline anisotropy and orbital moments", "method": {"name": "r²SCAN with spin–orbit coupling, in the projected form, by second variation, summed by tetrahedra", "program": "dft", "known_error": "On 20 ferromagnetic metals in our tests, given their measured structures and orders, it had the measured easy direction for 16 and the anisotropy constant within a factor of two for 10, but another order can reverse its sign. r²SCAN has no unique form for spins that can tilt. On 60 random magnets with small cells, in the DFT code but with smearing, older PAW data and coarser k-meshes, the spin–orbit part in its multicollinear form, which we trust less, differed from the projected form's by a median of 21%, and had the other sign for 6. In the projected form, second variation came within 10% of self-consistent runs for 56 of the 58 of those that had both."}, "notes": ["The anisotropy is for 0 K, and includes the dipolar energy. We haven't tested the orbital moments against measurements.", "An element's sites are numbered as they come in the structure.", "The remaining notes are on the crystal's structure and ground state.", "r²SCAN puts the magnetic metals Cr, Fe and Co too low in energy beside many of their compounds, so one that has been made can seem unstable, most of all where that element is among its competing phases.", "r²SCAN can give a metal moments that are too large, or that the real one lacks, and can choose the wrong order."], "caution": "Some of these results are doubtful; see the notes after them.", "values": {"anisotropy_constant_MJ_per_m3": -0.023, "anisotropy_energy_meV_per_magnetic_atom": -0.003, "easy_plane_at_right_angles_to": "c", "direction_is_clear_of_the_k_point_error": false, "spin_magnetisation_T": 2.03, "orbital_moments_μB": {"spins along c": {"Fe1": 0.063, "Fe2": 0.067, "Co": 0.063, "Rh1": 0.065, "Rh2": 0.064}, "spins along a": {"Fe1": 0.065, "Fe2": 0.068, "Co": 0.064, "Rh1": 0.066, "Rh2": 0.065}}}, "structure": {"cell": {"a": 2.952, "c": 11.85}, "sites": [["Fe", "2g", 0, 0, 0.1141], ["Fe", "2g", 0, 0, 0.3712], ["Co", "1c", 0.5, 0.5, 0], ["Rh", "1d", 0.5, 0.5, 0.5], ["Rh", "2h", 0.5, 0.5, 0.2437]], "relaxed_in": "r²SCAN", "starting_structure": "a calculated one from the Alexandria database"}, "ground_state": {"method": "r²SCAN", "program": "dft", "energy_above_hull_meV_per_atom": 10, "magnetic_order": "ferromagnetic"}, "notes_on_the_results": {"notes": ["Spin–orbit coupling is added to the collinear state by second variation. In r²SCAN the spin moments within atomic spheres are Fe1 3.27, Fe2 3.42, Co 1.99, Rh1 1.11, Rh2 1.07 μB. The magnetic atoms are taken to be those of Fe1, Fe2 and Co.", "The spins come out lying in the plane at right angles to c. Along c they cost 0.0030 meV per magnetic atom more, so K = −0.023 MJ/m³, to within about 0.047 from the k-points and how they are summed. K is too near its error, so which direction is easier isn't settled.", "In meV per magnetic atom, the energy along a less that along c is made of +0.0080 from spin–orbit coupling in second variation with smearing, −0.0067 from removing the smearing and −0.0043 from the dipolar fields between the atoms (without a sample's shape). Half the change in each element's spin–orbit energy is Fe −0.0278, Co −0.0097, Rh +0.0440. That splits what two elements cause together equally between them, and would add up to the first part if second order were exact. The shares leave out what removing the smearing adds, so they are at best a rough guide to which element causes the anisotropy.", "Orbital moments are means over a site's atoms, projected on orthogonalised (Löwdin) atomic orbitals, in second variation, and positive where parallel to the atom's spin.", "The anisotropy field 2|K|/M would be 0.0283 T, but no field, magnetic hardness or energy product is given as a value, since K's sign isn't settled.", "The elements' parts nearly cancel, so second variation may be far off a self-consistent result.", "The dipolar part is summed over the spin density of the run without spin–orbit coupling. It leaves out each atom's field on itself, taking an atom to be all the points that lie nearest to it. With touching spheres as the atoms, it would be −0.0042 meV per magnetic atom, in place of −0.0043.", "In its projected form, r²SCAN sees the spin density only along the direction that is being tested, so a tilt of the spins away from that direction has no exchange field.", "The finest k-mesh has 3,200 points. The directions' energies are summed on it by tetrahedra, which have no smearing but converge more slowly with the k-mesh. The density, the spin and orbital moments and the elements' shares have a Gaussian smearing of 0.1 eV. The PAW data and the cutoff, of 561 eV, are the defaults of the DFT code.", "The remaining notes are on the crystal's structure and ground state.", "The ground state leaves out spin–orbit coupling, which is strong on Rh, and can change or remove the moments, and with them the order and any gap."]}, "run_times": {"this_property": ["r²SCAN single point (8 atoms, 400 k-points, spin-polarised): 40 s on 4 vCPUs (Intel Xeon).", "NumPy and SciPy, dipolar sum over the spin density: 8 s on 4 vCPUs (Intel Xeon).", "r²SCAN single point with force-theorem magnetic anisotropy, continued from the converged state (8 atoms, 400 k-points, 3,200-point k-mesh for the non-self-consistent bands, spin-polarised): 7.3 min on 4 vCPUs (Intel Xeon).", "Together these used 32 vCPU-minutes."]}}